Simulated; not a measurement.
{"formula": "Ti2MnPt9", "space_group": "P4/mmm", "property": "orbital make-up of the electronic states", "method": {"name": "r²SCAN, with Löwdin's projections of the states", "program": "our DFT code", "known_error": "In our tests on 61 crystals, our DFT code and VASP agreed within 0.05 eV on a centre and 1 point on a share nine times in ten, but another choice of orbitals often changes a share by 10 to 60% of itself, and typically moves a centre by 0.1 eV, or by 0.3 for an early metal's d and 0.7 for a metal's p."}, "notes": ["Our DFT code projects the states on free atoms' orbitals, made orthogonal by Löwdin's method, and our own script averages over energy, so counts and shares are approximate.", "A shell's centre is the mean energy of the middle 80% of its filled states, over all its element's atoms, and its marks are the means around their 10% and 90% points. Its count includes its share of the bonds, so a formally empty shell has one too.", "Energies are from the Fermi level, and states are counted down to −12 eV, or −17 for Ti 3d. A shell may have gaps between its marks, so its centre is a mean and needn't be a level. Weight in a distant band can pull a mark far out, and the centre too.", "Densities of states are of both spins, and are converged to about 5%, except beside narrow peaks and in dips. Those at the Fermi level are averaged over about 0.1 eV, so beside a steep edge they take in its tail.", "The rest of the states lies in shells that aren't named, such as most elements' outer s, or in no orbital, as between the atoms. Most metals' empty p shells aren't projected on, so their neighbours' counts and shares take in part of that weight.", "These states are calculated without spin–orbit coupling, which would split Pt 5d.", "The remaining notes are on the crystal's structure and ground state.", "r²SCAN can give a metal moments that are too large, or that the real one lacks, and can choose the wrong order."], "caution": "The crystal's structure or ground state is in some doubt; see the notes after the results.", "values": {"filled_shells": {"Ti 3d": {"electrons_per_atom": 2.7, "centre_eV": -3.09, "lower_mark_eV": -6.2, "upper_mark_eV": -0.7}, "Mn 3d": {"electrons_per_atom": 5.4, "centre_eV": -2.86, "lower_mark_eV": -5.1, "upper_mark_eV": -1.1}, "Pt 5d": {"electrons_per_atom": 8.9, "centre_eV": -3.72, "lower_mark_eV": -6.1, "upper_mark_eV": -1.2}}, "states_at_the_fermi_level_per_eV_per_atom": 0.58, "mean_states_per_eV_per_atom_in_ranges_from_the_fermi_level": {"−1.5 to 0 eV": 0.79, "−0.3 to 0 eV": 0.74, "0 to 0.3 eV": 0.4, "0 to 1.5 eV": 0.78}, "shares_at_the_fermi_level_percent": {"Pt 5d": 83, "Ti 3d": 8, "Mn 3d": 2, "the rest": 7}, "states_at_the_fermi_level_per_eV_per_atom_of_its_element": {"Ti 3d": 0.26, "Mn 3d": 0.16, "Pt 5d": 0.64}}, "structure": {"cell": {"a": 3.92, "c": 11.743}, "sites": [["Ti", "2g", 0, 0, 0.3286], ["Mn", "1a", 0, 0, 0], ["Pt", "1c", 0.5, 0.5, 0], ["Pt", "2e", 0, 0.5, 0.5], ["Pt", "2h", 0.5, 0.5, 0.3349], ["Pt", "4i", 0, 0.5, 0.1703]], "relaxed_in": "r²SCAN", "starting_structure": "a calculated one from the Alexandria database"}, "ground_state": {"method": "r²SCAN", "program": "our DFT code", "energy_above_hull_meV_per_atom": 0, "magnetic_order": "antiferromagnetic", "kind_of_order_is_decided_in_this_method": false}, "notes_on_the_results": {"notes": ["Within 1.5 eV of the Fermi level the density of states, per eV and atom and averaged over about 0.1 eV, is highest (1.74) at +1.10 eV. Within 1.5 eV of the Fermi level it is lowest (0.087) at +0.55 eV.", "The remaining notes are on the crystal's structure and ground state.", "The magnetic order is undecided, since the lowest states are too close to rank with confidence."]}, "run_times": {"this_property": ["Our DFT code, r²SCAN single point with density of states (24 atoms, 135 k-points, 918-point k-mesh for the density of states, spin-polarised): 2.2 min on 16 vCPUs (AMD EPYC)."]}}